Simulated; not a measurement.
{"formula": "SrB4Se7", "space_group": "Pmn2_1", "property": "spin–orbit splittings at the band edges", "method": {"name": "r²SCAN with spin–orbit coupling", "program": "dft", "known_error": "In our tests on 11 semiconductors with no atom heavier than tellurium, r²SCAN's split-off energies were typically 5% under the measured ones (in Carrier and Wei, arXiv:cond-mat/0403409), while its gaps are usually too narrow, and its spin splittings have had only one test against measurement (Sakano et al., arXiv:1205.3005)."}, "notes": ["The bands, and so the gap, were made self-consistent with spin–orbit coupling, with no atom moved.", "Coordinates of k are in the reciprocal axes of the conventional cell.", "The remaining notes are on the crystal's structure and ground state.", "The gap in r²SCAN is typically 20 to 30% too narrow, by our tests."], "structure": {"cell": {"a": 14.033, "b": 5.852, "c": 5.651}, "sites": [["Sr", "2a", 0, 0.1827, 0], ["B", "4b", 0.1233, 0.6714, 0.3866], ["B", "4b", 0.2479, 0.1746, 0.404], ["Se", "2a", 0, 0.8257, 0.5067], ["Se", "4b", 0.1227, 0.3334, 0.483], ["Se", "4b", 0.1237, 0.7122, 0.024], ["Se", "4b", 0.2429, 0.8363, 0.524]], "relaxed_in": "r²SCAN", "starting_structure": "a calculated one from the Alexandria database"}, "values": {"r²SCAN_gap_without_the_coupling_eV": 2.63, "r²SCAN_gap_with_the_coupling_eV": 2.54, "valence_top_at": "near k = (0.08, 0, 0)", "conduction_bottom_at": "near k = (0, 0.5, 0.42)", "valence_spin_splitting_meV": 3, "valence_spin_splitting_coefficient_α_eV_Å": "under 0.05", "conduction_spin_splitting_meV": 0}, "ground_state": {"method": "r²SCAN", "program": "dft", "energy_above_hull_meV_per_atom": 40, "magnetic_order": "none"}, "notes_on_the_results": {"notes": ["Without the coupling, neither edge is a threefold level that lies clear of the other bands, so no split-off energy is given.", "Spins at the valence edge: the band's two branches lie 3.4 meV apart. The edge lies 0.037 Å⁻¹ from Γ, where time reversal makes them meet, and under 1 meV higher than the band there. Near Γ they have no splitting that is linear in k, or one with a coefficient under 0.05 eV Å. The fit gives about 0.044, which is too small to be resolved here.", "Spins at the conduction edge: the band's two branches lie within 1 meV of each other. The edge lies 0.093 Å⁻¹ from the zone-boundary point k = (0, 0.5, 0.5), where time reversal makes them meet, and 73 meV lower than the band there. That is more than the splitting, so the edge has been moved by something else, and no linear coefficient describes it."]}, "run_times": {"this_property": ["r²SCAN+SOC single point with band energies (24 atoms, 18 k-points, with a search for the band edges over many further k-points): 3.0 min on 16 vCPUs (AMD EPYC)."]}}